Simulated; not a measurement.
{"material": "monolayer BiOI on Y(0001)", "family": "contacts to monolayer semiconductors", "design": {"channel": "BiOI", "contact": "Y", "face": null}, "system": "monolayer BiOI on Y(0001)", "channel": "BiOI", "contact": "Y", "contact_structure": "hcp", "contact_face": "(0001)", "method": "One unstrained sheet on a slab of the contact, relaxed in r²SCAN+rVV10 by our DFT code, with 0.1 eV of Gaussian smearing, from a structure that the learned potential PET-MAD had chosen and relaxed. The Fermi level and the electrostatic potential are from r²SCAN+rVV10 single points in our DFT code. The work of separation is from r²SCAN+rVV10 single points on the whole and its two parts, in our DFT code. The free sheet's HSE06 band edges, from our DFT code, with spin–orbit shifts from HSE06 runs with and without the coupling in our DFT code, are placed by the electrostatic potential at the sheet's innermost atoms. The values are the cells' weighted mean. The check against measurements used spin–orbit shifts from r²SCAN+rVV10 in VASP, and wasn't repeated with the shifts that are used here.", "check_against_measurements": {"summary": "Against published spectra of 18 monolayers on clean conductors (such as those of Bruix et al.), hole barriers were 0.20 eV off (root mean square, and 0.64 at worst), and the change from one channel to another 0.13 eV off, while three monolayer transistors' electron barriers (Xing et al. and Liu et al.) were 0.16 to 0.63 eV under the calculated ones. The change from one contact to another is much less sure: in those spectra it was 0.23 eV off, no better than predicting no change (0.20), and in devices, mostly of thicker flakes that were calculated as one sheet, it was 0.34 eV off against 0.42, a gain that rests on one laboratory's series, with only 5 of 14 large calculated changes measured at half their size or more. One more measured contact gave no result, as its relaxation didn't settle. A later comparison, with one spectrum each of MoSSe, WSSe, PtTe₂, phosphorene, arsenene and PbI₂ (such as that of Sakano et al.), was worse: their hole barriers were 0.38 eV off (0.73 for phosphorene), and a change of channel 0.41 eV, against 0.73 for predicting none. Beyond those, only the dichalcogenides of Mo and W, PtSe₂, InSe and GaSe were compared. The other properties, the metallic compounds and most of the other contacts weren't.", "properties": {"electron barrier": {"bar": "missed, with an error of 0.23 eV in a change of contact in spectra, against 0.20 for predicting no change, though it met the bar in devices and, over all the spectra, for a change of channel", "least_change_taken_as_resolved": "0.45 eV"}, "hole barrier": {"bar": "missed, with an error of 0.23 eV in a change of contact in spectra, against 0.20 for predicting no change, though it met the bar in devices and, over all the spectra, for a change of channel", "least_change_taken_as_resolved": "0.45 eV"}}, "failed": {"a barrier's change between two contacts, against spectra": "an error in a change of 0.23 eV, against a bar of 0.40 and 0.20 for predicting no change, though it beat that against devices"}}, "limits": "This is an ideal, clean and static contact to an undoped sheet, unlike a metal that is evaporated straight onto one. The free sheet's edges are moved rigidly, which leaves out the contact's screening of the gap and the mixing of their states. Barriers read from transistors can be far lower. Only pure Fe, Co and Ni have spin, and no charge density wave is looked for, though a contact's free top layer can relax into one. The sheet can shift one thin slab's work function by up to about 0.3 eV.", "caution": "Some of these results are doubtful; see the notes after them.", "definitions": "The electron barrier is the sheet's conduction edge less the Fermi level, and the hole barrier the Fermi level less its valence edge. The spacing is between the two facing planes of atoms. The work of separation parts the two without letting either relax.", "free_sheet": {"structure": "matlockite type", "lattice_A": [3.984, 3.984], "ionisation_energy_eV": 6.767, "electron_affinity_eV": 4.824}, "values": {"electron_barrier_eV": -0.81, "hole_barrier_eV": 2.753, "work_function_of_slab_underside_eV": 3.421, "vacuum_level_change_on_adding_sheet_eV": 0.702, "rigid_work_of_separation_J_per_m2": 1.341, "spacing_between_outer_planes_A": 2.631}, "cells": [{"contact_thickness": "4 planes", "contact_strains": [-0.0185, -0.0285], "area_A2": 222.26, "weight": 0.5, "values": {"electron_barrier_eV": -0.81, "hole_barrier_eV": 2.753, "work_function_of_slab_underside_eV": 3.409, "vacuum_level_change_on_adding_sheet_eV": 0.714, "rigid_work_of_separation_J_per_m2": 1.338, "spacing_between_outer_planes_A": 2.629}, "largest_force_eV_per_A": 0.019, "structure_from_learned_potential": {"cell_A": [[-11.953, 7.969, 0.0], [-3.984, -15.938, 0.0], [0.0, 0.0, 31.769]], "symbols": ["Bi", "I", "Bi", "O", "O", "I", "Bi", "I", "Bi", "O", "O", "I", "Bi", "I", "Bi", "O", "O", "I", "Bi", "I", "Bi", "O", "O", "I", "Bi", "I", "Bi", "O", "O", "I", "Bi", "I", "Bi", "O", "O", "I", "Bi", "I", "Bi", "O", "O", "I", "Bi", "I", "Bi", "O", "O", "I", "Bi", "I", "Bi", "O", "O", "I", "Bi", "I", "Bi", "O", "O", "I", "Bi", "I", "Bi", "O", "O", "I", "Bi", "I", "Bi", "O", "O", "I", "Bi", "I", "Bi", "O", "O", "I", "Bi", "I", "Bi", "O", "O", "I", "Y", "Y", "Y", "Y", "Y", "Y", "Y", "Y", "Y", "Y", "Y", "Y", "Y", "Y", "Y", "Y", "Y", "Y", "Y", "Y", "Y", "Y", "Y", "Y", "Y", "Y", "Y", "Y", "Y", "Y", "Y", "Y", "Y", "Y", "Y", "Y", "Y", "Y", "Y", "Y", "Y", "Y", "Y", "Y", "Y", "Y", "Y", "Y", "Y", "Y", "Y", "Y", "Y", "Y", "Y", "Y", "Y", "Y", "Y", "Y", "Y", "Y", "Y", "Y", "Y", "Y", "Y", "Y", "Y", "Y", "Y", "Y", "Y", "Y", "Y", "Y", "Y", "Y", "Y", "Y"], "positions_A": [[-27.997, -15.744, 22.89], [-25.986, -13.764, 24.769], [-25.984, -13.763, 20.497], [-27.966, -13.763, 21.625], [-25.984, -15.755, 21.614], [-27.933, -15.915, 18.122], [-27.995, -11.76, 22.891], [-25.991, -9.776, 24.769], [-26.0, -9.773, 20.486], [-27.979, -9.776, 21.631], [-25.986, -11.768, 21.62], [-27.938, -11.965, 18.239], [-27.994, -7.768, 22.893], [-25.99, -5.79, 24.768], [-26.01, -5.783, 20.468], [-27.985, -5.783, 21.629], [-25.988, -7.776, 21.626], [-27.968, -7.866, 18.43], [-27.993, -3.781, 22.89], [-25.988, -1.806, 24.767], [-26.007, -1.797, 20.464], [-27.988, -1.796, 21.624], [-25.987, -3.793, 21.629], [-27.985, -3.814, 18.499], [-23.99, -19.73, 22.896], [-22.011, -17.736, 24.766], [-22.008, -17.719, 20.474], [-24.013, -17.739, 21.628], [-22.02, -19.726, 21.624], [-23.979, -19.772, 18.156], [-23.997, -15.745, 22.909], [-22.015, -13.75, 24.766], [-22.025, -13.73, 20.496], [-24.006, -13.75, 21.639], [-22.023, -15.735, 21.618], [-23.989, -15.765, 18.227], [-24.011, -11.746, 22.913], [-22.016, -9.767, 24.765], [-22.027, -9.749, 20.5], [-23.999, -9.761, 21.633], [-22.027, -11.746, 21.615], [-24.024, -11.707, 18.214], [-24.017, -7.757, 22.902], [-22.01, -5.787, 24.764], [-22.015, -5.776, 20.498], [-23.987, -5.779, 21.622], [-22.021, -7.768, 21.61], [-24.028, -7.714, 18.129], [-24.016, -3.78, 22.892], [-22.003, -1.809, 24.766], [-22.0, -1.805, 20.497], [-23.977, -1.802, 21.619], [-22.008, -3.794, 21.608], [-23.987, -3.834, 18.113], [-20.019, -19.72, 22.888], [-18.024, -17.739, 24.765], [-18.027, -17.733, 20.47], [-20.024, -17.726, 21.626], [-18.019, -19.735, 21.629], [-20.024, -19.668, 18.454], [-20.016, -15.731, 22.888], [-18.029, -13.75, 24.764], [-18.024, -13.748, 20.467], [-20.04, -13.738, 21.623], [-18.03, -15.74, 21.628], [-20.055, -15.595, 18.313], [-20.012, -11.745, 22.887], [-18.032, -9.765, 24.766], [-18.02, -9.761, 20.459], [-20.049, -9.759, 21.617], [-18.038, -11.749, 21.631], [-20.073, -11.608, 18.158], [-20.008, -7.768, 22.889], [-18.029, -5.782, 24.766], [-18.016, -5.774, 20.461], [-20.041, -5.781, 21.619], [-18.037, -7.771, 21.629], [-20.038, -7.73, 18.152], [-16.037, -7.768, 22.889], [-14.036, -5.79, 24.765], [-14.048, -5.781, 20.47], [-16.035, -5.78, 21.627], [-14.031, -7.785, 21.632], [-16.03, -7.761, 18.502], [-0.011, 0.023, 15.409], [-3.04, 2.023, 15.572], [-3.216, -1.598, 15.563], [-3.391, -5.198, 15.482], [-3.594, -8.757, 15.437], [-3.803, -12.328, 15.418], [-5.996, 4.021, 15.501], [-6.144, 0.379, 15.51], [-6.331, -3.237, 15.528], [-6.572, -6.813, 15.498], [-6.813, -10.356, 15.498], [-8.953, 6.007, 15.56], [-9.126, 2.383, 15.562], [-9.336, -1.177, 15.495], [-9.575, -4.723, 15.497], [-9.803, -8.299, 15.518], [-12.139, 4.388, 15.408], [-12.337, 0.807, 15.414], [-12.558, -2.756, 15.429], [-12.763, -6.319, 15.493], [-1.129, -1.727, 12.701], [-4.117, 0.266, 12.701], [-4.316, -3.32, 12.701], [-4.516, -6.906, 12.701], [-4.715, -10.492, 12.701], [-4.914, -14.078, 12.701], [-7.106, 2.258, 12.701], [-7.305, -1.328, 12.701], [-7.504, -4.914, 12.701], [-7.703, -8.5, 12.701], [-7.902, -12.086, 12.701], [-10.094, 4.25, 12.701], [-10.293, 0.664, 12.701], [-10.492, -2.922, 12.701], [-10.692, -6.508, 12.701], [-10.891, -10.094, 12.701], [-13.282, 2.656, 12.701], [-13.481, -0.93, 12.701], [-13.68, -4.516, 12.701], [-13.879, -8.102, 12.701], [0.0, 0.0, 9.784], [-2.988, 1.992, 9.784], [-3.188, -1.594, 9.784], [-3.387, -5.18, 9.784], [-3.586, -8.766, 9.784], [-3.785, -12.352, 9.784], [-5.977, 3.984, 9.784], [-6.176, 0.398, 9.784], [-6.375, -3.188, 9.784], [-6.574, -6.774, 9.784], [-6.774, -10.36, 9.784], [-8.965, 5.977, 9.784], [-9.164, 2.391, 9.784], [-9.364, -1.195, 9.784], [-9.563, -4.781, 9.784], [-9.762, -8.367, 9.784], [-12.153, 4.383, 9.784], [-12.352, 0.797, 9.784], [-12.551, -2.789, 9.784], [-12.75, -6.375, 9.784], [-1.129, -1.727, 7.0], [-4.117, 0.266, 7.0], [-4.316, -3.32, 7.0], [-4.516, -6.906, 7.0], [-4.715, -10.492, 7.0], [-4.914, -14.078, 7.0], [-7.106, 2.258, 7.0], [-7.305, -1.328, 7.0], [-7.504, -4.914, 7.0], [-7.703, -8.5, 7.0], [-7.902, -12.086, 7.0], [-10.094, 4.25, 7.0], [-10.293, 0.664, 7.0], [-10.492, -2.922, 7.0], [-10.692, -6.508, 7.0], [-10.891, -10.094, 7.0], [-13.282, 2.656, 7.0], [-13.481, -0.93, 7.0], [-13.68, -4.516, 7.0], [-13.879, -8.102, 7.0]]}, "structure_after_dft": {"cell_A": [[-11.953, 7.969, 0.0], [-3.984, -15.938, 0.0], [0.0, 0.0, 31.769]], "symbols": ["Bi", "I", "Bi", "O", "O", "I", "Bi", "I", "Bi", "O", "O", "I", "Bi", "I", "Bi", "O", "O", "I", "Bi", "I", "Bi", "O", "O", "I", "Bi", "I", "Bi", "O", "O", "I", "Bi", "I", "Bi", "O", "O", "I", "Bi", "I", "Bi", "O", "O", "I", "Bi", "I", "Bi", "O", "O", "I", "Bi", "I", "Bi", "O", "O", "I", "Bi", "I", "Bi", "O", "O", "I", "Bi", "I", "Bi", "O", "O", "I", "Bi", "I", "Bi", "O", "O", "I", "Bi", "I", "Bi", "O", "O", "I", "Bi", "I", "Bi", "O", "O", "I", "Y", "Y", "Y", "Y", "Y", "Y", "Y", "Y", "Y", "Y", "Y", "Y", "Y", "Y", "Y", "Y", "Y", "Y", "Y", "Y", "Y", "Y", "Y", "Y", "Y", "Y", "Y", "Y", "Y", "Y", "Y", "Y", "Y", "Y", "Y", "Y", "Y", "Y", "Y", "Y", "Y", "Y", "Y", "Y", "Y", "Y", "Y", "Y", "Y", "Y", "Y", "Y", "Y", "Y", "Y", "Y", "Y", "Y", "Y", "Y", "Y", "Y", "Y", "Y", "Y", "Y", "Y", "Y", "Y", "Y", "Y", "Y", "Y", "Y", "Y", "Y", "Y", "Y", "Y", "Y"], "positions_A": [[-27.998, -15.739, 22.887], [-25.993, -13.756, 24.74], [-25.968, -13.765, 20.486], [-27.956, -13.734, 21.606], [-25.982, -15.735, 21.605], [-27.904, -15.955, 18.075], [-27.99, -11.756, 22.897], [-25.986, -9.771, 24.748], [-25.978, -9.781, 20.479], [-27.969, -9.746, 21.609], [-25.967, -11.746, 21.631], [-27.887, -12.096, 18.104], [-27.986, -7.764, 22.886], [-25.977, -5.782, 24.742], [-25.989, -5.794, 20.444], [-27.983, -5.777, 21.574], [-25.966, -7.766, 21.626], [-27.938, -8.049, 18.288], [-27.99, -3.781, 22.851], [-25.978, -1.797, 24.722], [-25.987, -1.799, 20.423], [-27.978, -1.793, 21.559], [-25.968, -3.796, 21.598], [-27.962, -3.879, 18.449], [-23.968, -19.735, 22.912], [-22.012, -17.72, 24.747], [-22.014, -17.704, 20.456], [-24.022, -17.726, 21.623], [-22.026, -19.728, 21.616], [-23.989, -19.78, 18.105], [-23.988, -15.749, 22.928], [-22.008, -13.731, 24.743], [-22.027, -13.719, 20.479], [-23.999, -13.741, 21.632], [-22.033, -15.741, 21.628], [-23.993, -15.783, 18.164], [-24.004, -11.747, 22.936], [-22.005, -9.747, 24.732], [-22.013, -9.744, 20.496], [-23.974, -9.762, 21.63], [-22.018, -11.753, 21.611], [-24.018, -11.685, 18.156], [-24.016, -7.758, 22.924], [-22.005, -5.775, 24.725], [-22.003, -5.78, 20.5], [-23.965, -5.784, 21.617], [-22.008, -7.767, 21.607], [-24.013, -7.696, 18.089], [-24.02, -3.781, 22.901], [-22.009, -1.804, 24.729], [-21.995, -1.812, 20.493], [-23.964, -1.796, 21.607], [-22.006, -3.787, 21.604], [-23.963, -3.837, 18.077], [-20.02, -19.725, 22.876], [-18.019, -17.73, 24.725], [-18.026, -17.725, 20.46], [-20.027, -17.739, 21.604], [-18.012, -19.719, 21.619], [-20.029, -19.472, 18.321], [-20.014, -15.729, 22.895], [-18.027, -13.744, 24.73], [-18.029, -13.756, 20.431], [-20.043, -13.755, 21.603], [-18.03, -15.73, 21.627], [-20.106, -15.387, 18.11], [-19.993, -11.749, 22.887], [-18.029, -9.758, 24.728], [-18.021, -9.759, 20.406], [-20.047, -9.761, 21.605], [-18.039, -11.749, 21.597], [-20.096, -11.522, 18.084], [-19.98, -7.773, 22.895], [-18.032, -5.774, 24.742], [-18.018, -5.761, 20.418], [-20.044, -5.773, 21.611], [-18.036, -7.765, 21.597], [-20.054, -7.704, 18.092], [-16.033, -7.771, 22.846], [-14.026, -5.779, 24.724], [-14.031, -5.767, 20.438], [-16.024, -5.777, 21.569], [-14.011, -7.771, 21.589], [-16.015, -7.703, 18.46], [-0.049, 0.009, 15.464], [-3.038, 2.038, 15.664], [-3.217, -1.598, 15.647], [-3.395, -5.23, 15.585], [-3.594, -8.807, 15.48], [-3.824, -12.36, 15.447], [-5.982, 4.018, 15.539], [-6.134, 0.387, 15.54], [-6.312, -3.236, 15.562], [-6.525, -6.812, 15.591], [-6.796, -10.333, 15.619], [-8.988, 6.01, 15.627], [-9.16, 2.386, 15.633], [-9.369, -1.196, 15.595], [-9.604, -4.746, 15.573], [-9.801, -8.312, 15.554], [-12.187, 4.41, 15.464], [-12.374, 0.846, 15.445], [-12.586, -2.713, 15.483], [-12.795, -6.302, 15.573], [-1.129, -1.727, 12.747], [-4.117, 0.266, 12.747], [-4.316, -3.32, 12.747], [-4.516, -6.906, 12.747], [-4.715, -10.492, 12.747], [-4.914, -14.078, 12.747], [-7.106, 2.258, 12.747], [-7.305, -1.328, 12.747], [-7.504, -4.914, 12.747], [-7.703, -8.5, 12.747], [-7.902, -12.086, 12.747], [-10.094, 4.25, 12.747], [-10.293, 0.664, 12.747], [-10.492, -2.922, 12.747], [-10.692, -6.508, 12.747], [-10.891, -10.094, 12.747], [-13.282, 2.656, 12.747], [-13.481, -0.93, 12.747], [-13.68, -4.516, 12.747], [-13.879, -8.102, 12.747], [0.0, 0.0, 9.818], [-2.988, 1.992, 9.818], [-3.188, -1.594, 9.818], [-3.387, -5.18, 9.818], [-3.586, -8.766, 9.818], [-3.785, -12.352, 9.818], [-5.977, 3.984, 9.818], [-6.176, 0.398, 9.818], [-6.375, -3.188, 9.818], [-6.574, -6.774, 9.818], [-6.774, -10.36, 9.818], [-8.965, 5.977, 9.818], [-9.164, 2.391, 9.818], [-9.364, -1.195, 9.818], [-9.563, -4.781, 9.818], [-9.762, -8.367, 9.818], [-12.153, 4.383, 9.818], [-12.352, 0.797, 9.818], [-12.551, -2.789, 9.818], [-12.75, -6.375, 9.818], [-1.129, -1.727, 6.976], [-4.117, 0.266, 6.976], [-4.316, -3.32, 6.976], [-4.516, -6.906, 6.976], [-4.715, -10.492, 6.976], [-4.914, -14.078, 6.976], [-7.106, 2.258, 6.976], [-7.305, -1.328, 6.976], [-7.504, -4.914, 6.976], [-7.703, -8.5, 6.976], [-7.902, -12.086, 6.976], [-10.094, 4.25, 6.976], [-10.293, 0.664, 6.976], [-10.492, -2.922, 6.976], [-10.692, -6.508, 6.976], [-10.891, -10.094, 6.976], [-13.282, 2.656, 6.976], [-13.481, -0.93, 6.976], [-13.68, -4.516, 6.976], [-13.879, -8.102, 6.976]]}}, {"contact_thickness": "5 planes", "contact_strains": [-0.0185, -0.0285], "area_A2": 222.26, "weight": 0.5, "values": {"electron_barrier_eV": -0.81, "hole_barrier_eV": 2.753, "work_function_of_slab_underside_eV": 3.433, "vacuum_level_change_on_adding_sheet_eV": 0.69, "rigid_work_of_separation_J_per_m2": 1.344, "spacing_between_outer_planes_A": 2.632}, "largest_force_eV_per_A": 0.039, "structure_from_learned_potential": {"cell_A": [[-11.953, 7.969, 0.0], [-3.984, -15.938, 0.0], [0.0, 0.0, 34.689]], "symbols": ["Bi", "I", "Bi", "O", "O", "I", "Bi", "I", "Bi", "O", "O", "I", "Bi", "I", "Bi", "O", "O", "I", "Bi", "I", "Bi", "O", "O", "I", "Bi", "I", "Bi", "O", "O", "I", "Bi", "I", "Bi", "O", "O", "I", "Bi", "I", "Bi", "O", "O", "I", "Bi", "I", "Bi", "O", "O", "I", "Bi", "I", "Bi", "O", "O", "I", "Bi", "I", "Bi", "O", "O", "I", "Bi", "I", "Bi", "O", "O", "I", "Bi", "I", "Bi", "O", "O", "I", "Bi", "I", "Bi", "O", "O", "I", "Bi", "I", "Bi", "O", "O", "I", "Y", "Y", "Y", "Y", "Y", "Y", "Y", "Y", "Y", "Y", "Y", "Y", "Y", "Y", "Y", "Y", "Y", "Y", "Y", "Y", "Y", "Y", "Y", "Y", "Y", "Y", "Y", "Y", "Y", "Y", "Y", "Y", "Y", "Y", "Y", "Y", "Y", "Y", "Y", "Y", "Y", "Y", "Y", "Y", "Y", "Y", "Y", "Y", "Y", "Y", "Y", "Y", "Y", "Y", "Y", "Y", "Y", "Y", "Y", "Y", "Y", "Y", "Y", "Y", "Y", "Y", "Y", "Y", "Y", "Y", "Y", "Y", "Y", "Y", "Y", "Y", "Y", "Y", "Y", "Y", "Y", "Y", "Y", "Y", "Y", "Y", "Y", "Y", "Y", "Y", "Y", "Y", "Y", "Y", "Y", "Y", "Y", "Y", "Y", "Y"], "positions_A": [[-21.425, -4.971, 25.81], [-19.421, -2.988, 27.689], [-19.43, -2.984, 23.403], [-21.409, -2.988, 24.549], [-19.414, -4.978, 24.539], [-21.373, -5.166, 21.178], [-21.423, -0.981, 25.812], [-19.42, 0.997, 27.688], [-19.439, 1.006, 23.387], [-21.414, 1.004, 24.548], [-19.416, -0.988, 24.545], [-21.4, -1.073, 21.355], [-21.421, 3.007, 25.81], [-19.418, 4.98, 27.686], [-19.437, 4.993, 23.385], [-21.418, 4.991, 24.544], [-19.415, 2.995, 24.549], [-21.416, 2.976, 21.419], [-21.421, 6.989, 25.81], [-19.42, 8.966, 27.684], [-19.433, 8.978, 23.39], [-21.422, 8.978, 24.548], [-19.415, 6.972, 24.553], [-21.416, 6.998, 21.421], [-17.429, -8.955, 25.829], [-15.446, -6.963, 27.688], [-15.456, -6.942, 23.414], [-17.436, -6.961, 24.559], [-15.456, -8.947, 24.538], [-17.42, -8.978, 21.142], [-17.441, -4.957, 25.832], [-15.445, -2.979, 27.688], [-15.456, -2.962, 23.418], [-17.427, -2.973, 24.552], [-15.456, -4.958, 24.534], [-17.458, -4.916, 21.125], [-17.446, -0.97, 25.821], [-15.441, 1.002, 27.686], [-15.443, 1.011, 23.417], [-17.414, 1.008, 24.542], [-15.45, -0.98, 24.529], [-17.459, -0.925, 21.038], [-17.445, 3.007, 25.812], [-15.436, 4.982, 27.688], [-15.431, 4.984, 23.416], [-17.406, 4.986, 24.539], [-15.437, 2.994, 24.528], [-17.415, 2.954, 21.03], [-17.441, 6.984, 25.81], [-15.434, 8.965, 27.688], [-15.429, 8.965, 23.414], [-17.411, 8.964, 24.544], [-15.429, 6.972, 24.532], [-17.377, 6.811, 21.034], [-13.447, -8.942, 25.808], [-11.458, -6.966, 27.684], [-11.453, -6.96, 23.387], [-13.472, -6.951, 24.543], [-11.461, -8.952, 24.55], [-13.484, -8.801, 21.224], [-13.443, -4.959, 25.808], [-11.461, -2.98, 27.686], [-11.45, -2.974, 23.381], [-13.479, -2.972, 24.538], [-11.467, -4.962, 24.553], [-13.504, -4.821, 21.071], [-13.439, -0.981, 25.81], [-11.461, 1.004, 27.687], [-11.448, 1.014, 23.384], [-13.472, 1.006, 24.541], [-11.468, -0.984, 24.55], [-13.468, -0.948, 21.066], [-13.438, 2.997, 25.818], [-11.46, 4.99, 27.687], [-11.456, 5.006, 23.396], [-13.46, 4.988, 24.55], [-11.468, 3.0, 24.545], [-13.425, 2.949, 21.067], [-9.466, 3.007, 25.81], [-7.47, 4.985, 27.683], [-7.474, 4.993, 23.39], [-9.474, 5.001, 24.547], [-7.467, 2.992, 24.551], [-9.473, 3.06, 21.372], [0.008, -0.038, 18.416], [-2.998, 2.049, 18.412], [-3.23, -1.525, 18.435], [-3.408, -5.142, 18.42], [-3.554, -8.783, 18.426], [-3.736, -12.399, 18.446], [-5.98, 4.016, 18.351], [-6.192, 0.453, 18.4], [-6.364, -3.158, 18.471], [-6.537, -6.781, 18.48], [-6.744, -10.343, 18.409], [-8.973, 5.986, 18.355], [-9.184, 2.417, 18.338], [-9.375, -1.172, 18.329], [-9.55, -4.777, 18.327], [-9.744, -8.36, 18.333], [-12.192, 4.388, 18.41], [-12.406, 0.83, 18.488], [-12.579, -2.791, 18.478], [-12.751, -6.395, 18.4], [-1.129, -1.727, 15.615], [-4.117, 0.266, 15.615], [-4.316, -3.32, 15.615], [-4.516, -6.906, 15.615], [-4.715, -10.492, 15.615], [-4.914, -14.078, 15.615], [-7.106, 2.258, 15.615], [-7.305, -1.328, 15.615], [-7.504, -4.914, 15.615], [-7.703, -8.5, 15.615], [-7.902, -12.086, 15.615], [-10.094, 4.25, 15.615], [-10.293, 0.664, 15.615], [-10.492, -2.922, 15.615], [-10.692, -6.508, 15.615], [-10.891, -10.094, 15.615], [-13.282, 2.656, 15.615], [-13.481, -0.93, 15.615], [-13.68, -4.516, 15.615], [-13.879, -8.102, 15.615], [0.0, 0.0, 12.699], [-2.988, 1.992, 12.699], [-3.188, -1.594, 12.699], [-3.387, -5.18, 12.699], [-3.586, -8.766, 12.699], [-3.785, -12.352, 12.699], [-5.977, 3.984, 12.699], [-6.176, 0.398, 12.699], [-6.375, -3.188, 12.699], [-6.574, -6.774, 12.699], [-6.774, -10.36, 12.699], [-8.965, 5.977, 12.699], [-9.164, 2.391, 12.699], [-9.364, -1.195, 12.699], [-9.563, -4.781, 12.699], [-9.762, -8.367, 12.699], [-12.153, 4.383, 12.699], [-12.352, 0.797, 12.699], [-12.551, -2.789, 12.699], [-12.75, -6.375, 12.699], [-1.129, -1.727, 9.786], [-4.117, 0.266, 9.786], [-4.316, -3.32, 9.786], [-4.516, -6.906, 9.786], [-4.715, -10.492, 9.786], [-4.914, -14.078, 9.786], [-7.106, 2.258, 9.786], [-7.305, -1.328, 9.786], [-7.504, -4.914, 9.786], [-7.703, -8.5, 9.786], [-7.902, -12.086, 9.786], [-10.094, 4.25, 9.786], [-10.293, 0.664, 9.786], [-10.492, -2.922, 9.786], [-10.692, -6.508, 9.786], [-10.891, -10.094, 9.786], [-13.282, 2.656, 9.786], [-13.481, -0.93, 9.786], [-13.68, -4.516, 9.786], [-13.879, -8.102, 9.786], [0.0, 0.0, 7.0], [-2.988, 1.992, 7.0], [-3.188, -1.594, 7.0], [-3.387, -5.18, 7.0], [-3.586, -8.766, 7.0], [-3.785, -12.352, 7.0], [-5.977, 3.984, 7.0], [-6.176, 0.398, 7.0], [-6.375, -3.188, 7.0], [-6.574, -6.774, 7.0], [-6.774, -10.36, 7.0], [-8.965, 5.977, 7.0], [-9.164, 2.391, 7.0], [-9.364, -1.195, 7.0], [-9.563, -4.781, 7.0], [-9.762, -8.367, 7.0], [-12.153, 4.383, 7.0], [-12.352, 0.797, 7.0], [-12.551, -2.789, 7.0], [-12.75, -6.375, 7.0]]}, "structure_after_dft": {"cell_A": [[-11.953, 7.969, 0.0], [-3.984, -15.938, 0.0], [0.0, 0.0, 34.689]], "symbols": ["Bi", "I", "Bi", "O", "O", "I", "Bi", "I", "Bi", "O", "O", "I", "Bi", "I", "Bi", "O", "O", "I", "Bi", "I", "Bi", "O", "O", "I", "Bi", "I", "Bi", "O", "O", "I", "Bi", "I", "Bi", "O", "O", "I", "Bi", "I", "Bi", "O", "O", "I", "Bi", "I", "Bi", "O", "O", "I", "Bi", "I", "Bi", "O", "O", "I", "Bi", "I", "Bi", "O", "O", "I", "Bi", "I", "Bi", "O", "O", "I", "Bi", "I", "Bi", "O", "O", "I", "Bi", "I", "Bi", "O", "O", "I", "Bi", "I", "Bi", "O", "O", "I", "Y", "Y", "Y", "Y", "Y", "Y", "Y", "Y", "Y", "Y", "Y", "Y", "Y", "Y", "Y", "Y", "Y", "Y", "Y", "Y", "Y", "Y", "Y", "Y", "Y", "Y", "Y", "Y", "Y", "Y", "Y", "Y", "Y", "Y", "Y", "Y", "Y", "Y", "Y", "Y", "Y", "Y", "Y", "Y", "Y", "Y", "Y", "Y", "Y", "Y", "Y", "Y", "Y", "Y", "Y", "Y", "Y", "Y", "Y", "Y", "Y", "Y", "Y", "Y", "Y", "Y", "Y", "Y", "Y", "Y", "Y", "Y", "Y", "Y", "Y", "Y", "Y", "Y", "Y", "Y", "Y", "Y", "Y", "Y", "Y", "Y", "Y", "Y", "Y", "Y", "Y", "Y", "Y", "Y", "Y", "Y", "Y", "Y", "Y", "Y"], "positions_A": [[-21.422, -4.969, 25.79], [-19.42, -2.983, 27.641], [-19.412, -2.994, 23.367], [-21.403, -2.962, 24.499], [-19.402, -4.962, 24.522], [-21.321, -5.297, 21.015], [-21.418, -0.976, 25.775], [-19.413, 1.006, 27.638], [-19.42, 0.997, 23.336], [-21.416, 1.012, 24.468], [-19.4, -0.98, 24.516], [-21.373, -1.218, 21.216], [-21.421, 3.004, 25.75], [-19.413, 4.991, 27.621], [-19.42, 4.987, 23.321], [-21.413, 4.993, 24.46], [-19.401, 2.993, 24.498], [-21.396, 2.928, 21.348], [-21.419, 6.983, 25.749], [-19.413, 8.976, 27.617], [-19.418, 8.982, 23.336], [-21.412, 8.975, 24.467], [-19.398, 6.98, 24.492], [-21.405, 7.043, 21.353], [-17.42, -8.962, 25.821], [-15.441, -6.945, 27.635], [-15.456, -6.932, 23.375], [-17.432, -6.956, 24.523], [-15.462, -8.954, 24.518], [-17.428, -8.993, 21.059], [-17.438, -4.961, 25.827], [-15.439, -2.961, 27.628], [-15.444, -2.957, 23.389], [-17.409, -2.977, 24.522], [-15.45, -4.966, 24.509], [-17.448, -4.898, 21.047], [-17.45, -0.972, 25.816], [-15.438, 1.011, 27.624], [-15.436, 1.006, 23.393], [-17.399, 1.004, 24.513], [-15.442, -0.981, 24.507], [-17.441, -0.912, 20.983], [-17.451, 3.003, 25.799], [-15.441, 4.984, 27.626], [-15.429, 4.971, 23.387], [-17.396, 4.989, 24.505], [-15.436, 2.999, 24.504], [-17.394, 2.947, 20.967], [-17.444, 6.982, 25.787], [-15.441, 8.969, 27.632], [-15.419, 8.955, 23.38], [-17.406, 8.985, 24.501], [-15.428, 6.986, 24.504], [-17.354, 6.768, 20.966], [-13.445, -8.946, 25.787], [-11.461, -6.959, 27.622], [-11.463, -6.963, 23.328], [-13.473, -6.965, 24.5], [-11.464, -8.944, 24.514], [-13.536, -8.636, 21.038], [-13.429, -4.962, 25.787], [-11.462, -2.973, 27.627], [-11.455, -2.973, 23.306], [-13.481, -2.973, 24.504], [-11.474, -4.959, 24.496], [-13.525, -4.752, 20.98], [-13.418, -0.986, 25.796], [-11.462, 1.012, 27.639], [-11.455, 1.019, 23.317], [-13.477, 1.011, 24.509], [-11.472, -0.98, 24.497], [-13.486, -0.928, 20.986], [-13.419, 2.989, 25.808], [-11.459, 5.004, 27.641], [-11.464, 5.016, 23.35], [-13.468, 4.997, 24.516], [-11.475, 2.995, 24.509], [-13.439, 2.94, 21.001], [-9.468, 2.997, 25.769], [-7.468, 4.993, 27.615], [-7.473, 4.997, 23.351], [-9.475, 4.984, 24.496], [-7.461, 3.001, 24.51], [-9.48, 3.215, 21.234], [0.046, -0.038, 18.484], [-3.029, 2.027, 18.475], [-3.228, -1.538, 18.457], [-3.393, -5.147, 18.44], [-3.546, -8.778, 18.44], [-3.723, -12.401, 18.46], [-6.015, 4.053, 18.379], [-6.222, 0.471, 18.465], [-6.399, -3.156, 18.52], [-6.569, -6.783, 18.532], [-6.775, -10.366, 18.499], [-8.97, 5.945, 18.387], [-9.2, 2.392, 18.354], [-9.412, -1.185, 18.364], [-9.597, -4.764, 18.364], [-9.784, -8.332, 18.353], [-12.173, 4.409, 18.514], [-12.399, 0.844, 18.559], [-12.577, -2.792, 18.542], [-12.755, -6.419, 18.478], [-1.129, -1.727, 15.654], [-4.117, 0.266, 15.654], [-4.316, -3.32, 15.654], [-4.516, -6.906, 15.654], [-4.715, -10.492, 15.654], [-4.914, -14.078, 15.654], [-7.106, 2.258, 15.654], [-7.305, -1.328, 15.654], [-7.504, -4.914, 15.654], [-7.703, -8.5, 15.654], [-7.902, -12.086, 15.654], [-10.094, 4.25, 15.654], [-10.293, 0.664, 15.654], [-10.492, -2.922, 15.654], [-10.692, -6.508, 15.654], [-10.891, -10.094, 15.654], [-13.282, 2.656, 15.654], [-13.481, -0.93, 15.654], [-13.68, -4.516, 15.654], [-13.879, -8.102, 15.654], [0.0, 0.0, 12.743], [-2.988, 1.992, 12.743], [-3.188, -1.594, 12.743], [-3.387, -5.18, 12.743], [-3.586, -8.766, 12.743], [-3.785, -12.352, 12.743], [-5.977, 3.984, 12.743], [-6.176, 0.398, 12.743], [-6.375, -3.188, 12.743], [-6.574, -6.774, 12.743], [-6.774, -10.36, 12.743], [-8.965, 5.977, 12.743], [-9.164, 2.391, 12.743], [-9.364, -1.195, 12.743], [-9.563, -4.781, 12.743], [-9.762, -8.367, 12.743], [-12.153, 4.383, 12.743], [-12.352, 0.797, 12.743], [-12.551, -2.789, 12.743], [-12.75, -6.375, 12.743], [-1.129, -1.727, 9.855], [-4.117, 0.266, 9.855], [-4.316, -3.32, 9.855], [-4.516, -6.906, 9.855], [-4.715, -10.492, 9.855], [-4.914, -14.078, 9.855], [-7.106, 2.258, 9.855], [-7.305, -1.328, 9.855], [-7.504, -4.914, 9.855], [-7.703, -8.5, 9.855], [-7.902, -12.086, 9.855], [-10.094, 4.25, 9.855], [-10.293, 0.664, 9.855], [-10.492, -2.922, 9.855], [-10.692, -6.508, 9.855], [-10.891, -10.094, 9.855], [-13.282, 2.656, 9.855], [-13.481, -0.93, 9.855], [-13.68, -4.516, 9.855], [-13.879, -8.102, 9.855], [0.0, 0.0, 7.019], [-2.988, 1.992, 7.019], [-3.188, -1.594, 7.019], [-3.387, -5.18, 7.019], [-3.586, -8.766, 7.019], [-3.785, -12.352, 7.019], [-5.977, 3.984, 7.019], [-6.176, 0.398, 7.019], [-6.375, -3.188, 7.019], [-6.574, -6.774, 7.019], [-6.774, -10.36, 7.019], [-8.965, 5.977, 7.019], [-9.164, 2.391, 7.019], [-9.364, -1.195, 7.019], [-9.563, -4.781, 7.019], [-9.762, -8.367, 7.019], [-12.153, 4.383, 7.019], [-12.352, 0.797, 7.019], [-12.551, -2.789, 7.019], [-12.75, -6.375, 7.019]]}}], "notes_on_the_results": {"notes": ["in the slab's own method the sheet's conduction edge lies at −0.65 eV from the Fermi level, so with 0.1 eV of smearing electrons enter that band and hold the Fermi level there; the electron barrier uses HSE06's edge with its spin–orbit shift, which lies at −0.16 eV from that one", "a negative electron barrier means that there is none, and its size is overstated, by up to 0.16 eV, since in the slab's own method, which has no spin–orbit coupling, that band begins to fill so much later", "a bond in the sheet has changed by over 10%, so the barriers only say where the free sheet's edges would lie"]}, "run_times": ["starting structure from the learned potential PET-MAD, 2 runs (164 to 184 atoms): 85 to 96 s each on 16 vCPUs (AMD EPYC).", "r²SCAN+rVV10 relaxation in our DFT code, 2 runs (164 to 184 atoms): 2,048 to 2,949 s each on 60 vCPUs (AMD EPYC, Intel Xeon).", "r²SCAN+rVV10 single point in our DFT code, 2 runs (164 to 184 atoms): 374 to 618 s each on 60 vCPUs (Intel Xeon).", "r²SCAN+rVV10 single points on the whole and its two parts in our DFT code, 2 runs (164 to 184 atoms): 528 to 622 s each on 60 vCPUs (Intel Xeon).", "HSE06 run on the free sheet of BiOI for its spin–orbit shifts, without the coupling, started from r²SCAN, in our DFT code (6 atoms): 30 s on 16 vCPUs (Intel Xeon).", "HSE06 run on the free sheet of BiOI for its spin–orbit shifts, with the coupling, started from r²SCAN, in our DFT code (6 atoms): 369 s on 16 vCPUs (Intel Xeon)."]}